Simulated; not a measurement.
{"material": "amorphous MgO on Ge", "family": "amorphous insulators on silicon, germanium and other cubic channels", "design": {"channel": "Ge", "host": "Mg", "guest": null, "share": 0.3, "nitrogen": 0}, "what": "one periodic stack of amorphous MgO and Ge(001), with two interfaces", "formula": "Mg80Ge88O96", "method": "A stack is periodic, with two abrupt interfaces on Ge(001), and has no native oxide, interlayer, hydrogen or fixed charge. The insulator has just enough extra anions to take the electrons of the faces' cut bonds. The insulator was melted and quenched between the faces by the learned potential PET-MAD, with every mass set to 25 u, under restraints that keep the channel whole, its back bonds free of anions, the anions apart and the film unpolarised. Then r²SCAN relaxed it for up to about eight steps at one k-point, with the channel's inner planes held, and lined up the two sides by the potentials at their atoms. The insulator's edges are medians over 6 cells of the glass alone, which PET-MAD quenched and r²SCAN relaxed. They are from PBE0 with 1/ε∞ of exact exchange, in one snapshot of PET-MAD's zero-point and 300 K vibrations. The channel's edges are HSE06's at r²SCAN's lattice, with the valence edge raised as spin–orbit coupling raises r²SCAN's. The code is our DFT code, but for the channel's lattice and spin–orbit shift and the glass's ε∞, which are VASP's.", "check_against_measurements": {"summary": "This method failed its check, against internal photoemission from one group on 12 channels and photoemission from seven groups on silicon. Between channels, a change in the insulator's conduction edge over the channel's valence edge was 0.68 eV off (root mean square), where 0.5 was allowed and predicting no change gives 0.70. A change of insulator was 0.69 eV off for electrons, against 0.64, and 0.87 for holes, against 0.92. Without silica, both were about twice as far off as predicting no change. Against internal photoemission, the conduction edges of insulators other than silica lay 0.5 eV too low on silicon, on average, and 0.5 eV too high on germanium. Barriers for holes were 0.7 eV too high on average, and Al₂O₃'s and HfO₂'s on silicon 0.9 to 2.3 eV too high. Nine of the alloy channels weren't compared, SiGe among them. The channel's gap, which the barrier for electrons subtracts, is unchecked, as are the density, the permittivity and the bonds.", "properties": {}}, "caveats": ["The potential feels no long-range field, and it sets where the ions near the interface end up, and so the interface's dipole. Melting eight pairs again in r²SCAN moved their mean barriers by up to 0.7 eV, and the standard errors leave that out.", "A stack has a gap if r²SCAN gives it over 0.3 eV at its one k-point. The others are averaged in, and the mean is unsound if they are the majority.", "By our own rule, a cell is partly crystallised if its cations' strongest Bragg peak is over half a perfect crystal's. Glassy ones have 0.15 to 0.4 of it, and some lie between.", "The hybrid's gaps of these glasses can miss those of real films by about 2 eV either way. Silica's is 9.9 eV against a measured 8.9 (Afanas'ev and Stesmans, 2000)."], "this_stack": {"electron_barrier_ev": 2.508, "hole_barrier_ev": 2.534, "r2scan_gap_at_one_k_point_ev": 0.649}, "mean_of_all_stacks": {"electron_barrier_ev": 2.415, "hole_barrier_ev": 2.627, "percent_with_a_gap": 100.0}, "partly_crystallised": false, "strongest_bragg_peak_of_the_cations": 0.165, "mean_atom_of_the_channel_faces": {"bonds_to_insulator_anions": 2.062, "bonds_to_insulator_cations": 0.438, "bonds_along_the_face": 0.0, "share_with_under_four_bonds": 0.062}, "largest_force_left_ev_angstrom": 0.18, "quench_ps": 13.8, "structure_from_learned_potential": {"lattice_angstrom": [[11.361, 0.0, 0.0], [0.0, 11.361, 0.0], [0.0, 0.0, 32.414]], "sites_fractional": [["Ge", 0.9904, 0.9985, 0.4296], ["Ge", 0.2939, 0.281, 0.4374], ["Ge", 0.0067, 0.4906, 0.4312], ["Ge", 0.2617, 0.7772, 0.4402], ["Ge", 0.5073, 0.9262, 0.4688], ["Ge", 0.7709, 0.2701, 0.4406], ["Ge", 0.5035, 0.4937, 0.439], ["Ge", 0.7822, 0.7614, 0.4357], ["Ge", 0.1477, 0.3767, 0.3911], ["Ge", 0.4068, 0.1131, 0.4036], ["Ge", 0.1354, 0.8847, 0.3915], ["Ge", 0.3801, 0.6339, 0.3984], ["Ge", 0.6299, 0.3758, 0.3943], ["Ge", 0.8723, 0.1364, 0.3917], ["Ge", 0.6223, 0.877, 0.4023], ["Ge", 0.8864, 0.6266, 0.3908], ["Ge", 0.0074, 0.2564, 0.3501], ["Ge", 0.2648, 0.0157, 0.3525], ["Ge", 0.0085, 0.756, 0.3495], ["Ge", 0.2595, 0.5119, 0.35], ["Ge", 0.4996, 0.2478, 0.3525], ["Ge", 0.7447, 0.0019, 0.3529], ["Ge", 0.5036, 0.755, 0.3534], ["Ge", 0.7534, 0.5022, 0.3506], ["Ge", 0.125, 0.125, 0.3067], ["Ge", 0.375, 0.375, 0.3067], ["Ge", 0.125, 0.625, 0.3067], ["Ge", 0.375, 0.875, 0.3067], ["Ge", 0.625, 0.125, 0.3067], ["Ge", 0.875, 0.375, 0.3067], ["Ge", 0.625, 0.625, 0.3067], ["Ge", 0.875, 0.875, 0.3067], ["Ge", 0.0, 0.0, 0.2629], ["Ge", 0.25, 0.25, 0.2629], ["Ge", 0.0, 0.5, 0.2629], ["Ge", 0.25, 0.75, 0.2629], ["Ge", 0.5, 0.0, 0.2629], ["Ge", 0.75, 0.25, 0.2629], ["Ge", 0.5, 0.5, 0.2629], ["Ge", 0.75, 0.75, 0.2629], ["Ge", 0.125, 0.375, 0.2191], ["Ge", 0.375, 0.125, 0.2191], ["Ge", 0.125, 0.875, 0.2191], ["Ge", 0.375, 0.625, 0.2191], ["Ge", 0.625, 0.375, 0.2191], ["Ge", 0.875, 0.125, 0.2191], ["Ge", 0.625, 0.875, 0.2191], ["Ge", 0.875, 0.625, 0.2191], ["Ge", 0.0, 0.25, 0.1752], ["Ge", 0.25, 0.0, 0.1752], ["Ge", 0.0, 0.75, 0.1752], ["Ge", 0.25, 0.5, 0.1752], ["Ge", 0.5, 0.25, 0.1752], ["Ge", 0.75, 0.0, 0.1752], ["Ge", 0.5, 0.75, 0.1752], ["Ge", 0.75, 0.5, 0.1752], ["Ge", 0.125, 0.125, 0.1314], ["Ge", 0.375, 0.375, 0.1314], ["Ge", 0.125, 0.625, 0.1314], ["Ge", 0.375, 0.875, 0.1314], ["Ge", 0.625, 0.125, 0.1314], ["Ge", 0.875, 0.375, 0.1314], ["Ge", 0.625, 0.625, 0.1314], ["Ge", 0.875, 0.875, 0.1314], ["Ge", 0.0015, 0.9981, 0.0881], ["Ge", 0.2513, 0.2521, 0.0871], ["Ge", 0.003, 0.4946, 0.0877], ["Ge", 0.2523, 0.7516, 0.0852], ["Ge", 0.4968, 0.9958, 0.0877], ["Ge", 0.7602, 0.2447, 0.0909], ["Ge", 0.4972, 0.5019, 0.087], ["Ge", 0.7579, 0.7425, 0.0882], ["Ge", 0.1219, 0.3711, 0.0419], ["Ge", 0.3609, 0.1115, 0.0442], ["Ge", 0.1357, 0.8912, 0.0425], ["Ge", 0.3784, 0.6252, 0.0382], ["Ge", 0.634, 0.3704, 0.0526], ["Ge", 0.8928, 0.1376, 0.0452], ["Ge", 0.6292, 0.8668, 0.0477], ["Ge", 0.8789, 0.6132, 0.0433], ["Ge", 0.0593, 0.2021, 0.9975], ["Ge", 0.2476, 0.0256, 0.981], ["Ge", 0.015, 0.7402, 0.0052], ["Ge", 0.2274, 0.5142, 0.9958], ["Ge", 0.5219, 0.2252, 0.0153], ["Ge", 0.7426, 0.0185, 0.0124], ["Ge", 0.5435, 0.7257, 0.9976], ["Ge", 0.7387, 0.4917, 0.0025], ["O", 0.5397, 0.1252, 0.8238], ["O", 0.0235, 0.8346, 0.8789], ["O", 0.8977, 0.3595, 0.8718], ["O", 0.1462, 0.1123, 0.5565], ["Mg", 0.5026, 0.0195, 0.7787], ["O", 0.3915, 0.1697, 0.5947], ["O", 0.2683, 0.1494, 0.9481], ["O", 0.5496, 0.9191, 0.5901], ["Mg", 0.2444, 0.2429, 0.5778], ["O", 0.7375, 0.1148, 0.6624], ["O", 0.4855, 0.5296, 0.6961], ["O", 0.5201, 0.8087, 0.5054], ["Mg", 0.6873, 0.0962, 0.5247], ["Mg", 0.1694, 0.295, 0.8105], ["O", 0.7731, 0.8944, 0.8813], ["Mg", 0.4424, 0.8803, 0.9234], ["O", 0.7085, 0.3222, 0.8079], ["Mg", 0.0137, 0.7574, 0.7247], ["O", 0.0783, 0.5806, 0.8775], ["Mg", 0.7698, 0.7394, 0.8487], ["O", 0.0227, 0.2599, 0.9499], ["O", 0.6455, 0.1708, 0.5762], ["O", 0.5729, 0.4149, 0.5686], ["Mg", 0.4984, 0.752, 0.82], ["Mg", 0.7104, 0.8721, 0.7626], ["O", 0.1412, 0.6525, 0.9806], ["O", 0.8966, 0.9181, 0.7153], ["Mg", 0.0938, 0.169, 0.5051], ["O", 0.256, 0.0527, 0.8673], ["Mg", 0.3521, 0.2949, 0.9378], ["Mg", 0.5985, 0.386, 0.7686], ["Mg", 0.9581, 0.2874, 0.728], ["Mg", 0.0962, 0.6269, 0.627], ["Mg", 0.9129, 0.3883, 0.5033], ["O", 0.6913, 0.5968, 0.6475], ["Mg", 0.101, 0.4877, 0.7581], ["O", 0.6059, 0.6756, 0.8541], ["Mg", 0.7491, 0.7379, 0.6803], ["Mg", 0.2844, 0.8145, 0.7681], ["O", 0.788, 0.7245, 0.4881], ["O", 0.7697, 0.4165, 0.9575], ["O", 0.8392, 0.7963, 0.7956], ["O", 0.0829, 0.7674, 0.6628], ["Mg", 0.7108, 0.5897, 0.5165], ["Mg", 0.1408, 0.1623, 0.901], ["O", 0.0109, 0.3648, 0.7929], ["Mg", 0.4603, 0.419, 0.5227], ["O", 0.3144, 0.2722, 0.6873], ["O", 0.7788, 0.9527, 0.5392], ["O", 0.0425, 0.5226, 0.4841], ["O", 0.9427, 0.7864, 0.9595], ["Mg", 0.1888, 0.9028, 0.883], ["Mg", 0.9727, 0.6895, 0.9059], ["O", 0.465, 0.2805, 0.8915], ["O", 0.4206, 0.6384, 0.5998], ["Mg", 0.3586, 0.1271, 0.6524], ["O", 0.3757, 0.9543, 0.7463], ["Mg", 0.6297, 0.0431, 0.6221], ["O", 0.6734, 0.5432, 0.7545], ["O", 0.061, 0.1398, 0.7129], ["O", 0.0092, 0.0374, 0.4817], ["O", 0.5112, 0.2726, 0.7369], ["Mg", 0.8009, 0.4791, 0.8983], ["O", 0.2213, 0.7202, 0.4897], ["Mg", 0.1621, 0.4241, 0.5188], ["O", 0.32, 0.5397, 0.8584], ["Mg", 0.0971, 0.1157, 0.6558], ["O", 0.6231, 0.4651, 0.8908], ["O", 0.9437, 0.5537, 0.6244], ["O", 0.8613, 0.1637, 0.7567], ["O", 0.7829, 0.9707, 0.9622], ["Mg", 0.6438, 0.2354, 0.8563], ["O", 0.7125, 0.213, 0.9122], ["O", 0.6199, 0.7937, 0.7166], ["Mg", 0.4202, 0.8155, 0.6092], ["O", 0.4035, 0.6863, 0.7755], ["Mg", 0.4369, 0.0286, 0.5613], ["O", 0.7614, 0.2436, 0.4955], ["O", 0.0008, 0.0127, 0.616], ["O", 0.2635, 0.4481, 0.9487], ["Mg", 0.0292, 0.8068, 0.8129], ["O", 0.6307, 0.5968, 0.9837], ["Mg", 0.0787, 0.6784, 0.5225], ["Mg", 0.8093, 0.6512, 0.6068], ["O", 0.2401, 0.1552, 0.7787], ["Mg", 0.9754, 0.4857, 0.8381], ["Mg", 0.9188, 0.5081, 0.6822], ["O", 0.0435, 0.6477, 0.7762], ["O", 0.3771, 0.7904, 0.6684], ["O", 0.0313, 0.3169, 0.5378], ["O", 0.3581, 0.9093, 0.9768], ["Mg", 0.3776, 0.6186, 0.6611], ["Mg", 0.8423, 0.6286, 0.7711], ["Mg", 0.6202, 0.6288, 0.9115], ["Mg", 0.9579, 0.8892, 0.6593], ["O", 0.3046, 0.7833, 0.9041], ["O", 0.0143, 0.8325, 0.5466], ["O", 0.1298, 0.5689, 0.5648], ["Mg", 0.4587, 0.4358, 0.8658], ["O", 0.814, 0.3748, 0.6947], ["Mg", 0.5825, 0.5722, 0.5991], ["O", 0.9805, 0.0851, 0.8966], ["Mg", 0.9772, 0.9418, 0.9292], ["Mg", 0.9016, 0.9969, 0.8514], ["O", 0.0551, 0.424, 0.7054], ["O", 0.3989, 0.3875, 0.4615], ["Mg", 0.6719, 0.4812, 0.6909], ["O", 0.6487, 0.0424, 0.7429], ["Mg", 0.54, 0.6469, 0.7366], ["O", 0.1878, 0.3027, 0.8703], ["Mg", 0.7636, 0.8142, 0.9348], ["Mg", 0.2876, 0.5304, 0.5873], ["Mg", 0.6133, 0.3381, 0.9324], ["O", 0.6237, 0.1151, 0.9932], ["Mg", 0.7029, 0.1559, 0.7844], ["O", 0.5296, 0.0066, 0.899], ["O", 0.1484, 0.8805, 0.7366], ["Mg", 0.6564, 0.0677, 0.933], ["O", 0.504, 0.457, 0.8099], ["Mg", 0.1784, 0.3725, 0.6676], ["Mg", 0.3362, 0.2744, 0.7497], ["O", 0.3474, 0.898, 0.4637], ["O", 0.1453, 0.9396, 0.948], ["O", 0.3085, 0.3944, 0.5515], ["Mg", 0.6614, 0.519, 0.8265], ["Mg", 0.8001, 0.0581, 0.7115], ["O", 0.5903, 0.3154, 0.6554], ["Mg", 0.4847, 0.9017, 0.6996], ["O", 0.8623, 0.2925, 0.5984], ["Mg", 0.2228, 0.0522, 0.7274], ["Mg", 0.9546, 0.4345, 0.5826], ["Mg", 0.5276, 0.2749, 0.6], ["O", 0.5662, 0.5253, 0.4875], ["O", 0.8898, 0.8794, 0.4433], ["Mg", 0.9881, 0.0296, 0.7527], ["Mg", 0.4564, 0.366, 0.6876], ["Mg", 0.2384, 0.7897, 0.9584], ["O", 0.4878, 0.3178, 0.9741], ["Mg", 0.3491, 0.8024, 0.5198], ["O", 0.2364, 0.5277, 0.6453], ["O", 0.8285, 0.8143, 0.6295], ["Mg", 0.1942, 0.0192, 0.8129], ["O", 0.2152, 0.826, 0.8241], ["Mg", 0.9047, 0.8919, 0.5036], ["Mg", 0.4185, 0.1209, 0.8694], ["O", 0.8917, 0.3793, 0.4448], ["O", 0.5029, 0.0466, 0.6663], ["Mg", 0.3568, 0.5289, 0.7975], ["O", 0.8269, 0.5708, 0.8311], ["O", 0.1255, 0.2622, 0.6238], ["O", 0.5714, 0.7768, 0.9455], ["O", 0.6831, 0.6764, 0.5663], ["Mg", 0.1393, 0.9489, 0.5715], ["Mg", 0.6458, 0.9855, 0.8511], ["O", 0.3097, 0.894, 0.5679], ["O", 0.8211, 0.474, 0.5412], ["Mg", 0.1927, 0.4586, 0.8916], ["O", 0.7988, 0.6556, 0.9104], ["O", 0.2531, 0.4128, 0.7738], ["Mg", 0.8739, 0.27, 0.8174], ["Mg", 0.8874, 0.9103, 0.5843], ["Mg", 0.5918, 0.1619, 0.6973], ["Mg", 0.8884, 0.2293, 0.9111], ["Mg", 0.2207, 0.856, 0.6792], ["Mg", 0.7293, 0.3293, 0.5591], ["O", 0.7766, 0.109, 0.8363], ["O", 0.8758, 0.6549, 0.7113], ["O", 0.5852, 0.8879, 0.8059], ["O", 0.0258, 0.9873, 0.8084], ["Mg", 0.7689, 0.2755, 0.648], ["O", 0.2343, 0.021, 0.6664], ["Mg", 0.2262, 0.6817, 0.8617], ["O", 0.1996, 0.2769, 0.4801], ["Mg", 0.0036, 0.1942, 0.5858], ["Mg", 0.6448, 0.8337, 0.5484], ["O", 0.5269, 0.0459, 0.5039]]}, "structure_after_r2scan": {"lattice_angstrom": [[11.361, 0.0, 0.0], [0.0, 11.361, 0.0], [0.0, 0.0, 32.414]], "sites_fractional": [["Ge", 0.982, 0.9906, 0.4277], ["Ge", 0.2836, 0.2721, 0.4357], ["Ge", 0.9978, 0.4823, 0.4293], ["Ge", 0.2542, 0.7695, 0.4373], ["Ge", 0.4991, 0.9104, 0.467], ["Ge", 0.7634, 0.2622, 0.4375], ["Ge", 0.4933, 0.4856, 0.4365], ["Ge", 0.7769, 0.7518, 0.4329], ["Ge", 0.1416, 0.3717, 0.39], ["Ge", 0.4031, 0.1086, 0.4025], ["Ge", 0.1306, 0.8818, 0.3904], ["Ge", 0.3746, 0.6285, 0.3967], ["Ge", 0.6231, 0.3705, 0.393], ["Ge", 0.8676, 0.1296, 0.3901], ["Ge", 0.6172, 0.8678, 0.4017], ["Ge", 0.8828, 0.6203, 0.3887], ["Ge", 0.0025, 0.2521, 0.3491], ["Ge", 0.2626, 0.013, 0.3516], ["Ge", 0.005, 0.753, 0.3485], ["Ge", 0.2545, 0.5067, 0.3489], ["Ge", 0.4936, 0.2437, 0.351], ["Ge", 0.7396, 0.9956, 0.352], ["Ge", 0.4995, 0.7505, 0.3519], ["Ge", 0.7485, 0.4968, 0.3495], ["Ge", 0.125, 0.125, 0.3067], ["Ge", 0.375, 0.375, 0.3067], ["Ge", 0.125, 0.625, 0.3067], ["Ge", 0.375, 0.875, 0.3067], ["Ge", 0.625, 0.125, 0.3067], ["Ge", 0.875, 0.375, 0.3067], ["Ge", 0.625, 0.625, 0.3067], ["Ge", 0.875, 0.875, 0.3067], ["Ge", 0.0, 0.0, 0.2629], ["Ge", 0.25, 0.25, 0.2629], ["Ge", 0.0, 0.5, 0.2629], ["Ge", 0.25, 0.75, 0.2629], ["Ge", 0.5, 0.0, 0.2629], ["Ge", 0.75, 0.25, 0.2629], ["Ge", 0.5, 0.5, 0.2629], ["Ge", 0.75, 0.75, 0.2629], ["Ge", 0.125, 0.375, 0.2191], ["Ge", 0.375, 0.125, 0.2191], ["Ge", 0.125, 0.875, 0.2191], ["Ge", 0.375, 0.625, 0.2191], ["Ge", 0.625, 0.375, 0.2191], ["Ge", 0.875, 0.125, 0.2191], ["Ge", 0.625, 0.875, 0.2191], ["Ge", 0.875, 0.625, 0.2191], ["Ge", 0.0, 0.25, 0.1752], ["Ge", 0.25, 0.0, 0.1752], ["Ge", 0.0, 0.75, 0.1752], ["Ge", 0.25, 0.5, 0.1752], ["Ge", 0.5, 0.25, 0.1752], ["Ge", 0.75, 0.0, 0.1752], ["Ge", 0.5, 0.75, 0.1752], ["Ge", 0.75, 0.5, 0.1752], ["Ge", 0.125, 0.125, 0.1314], ["Ge", 0.375, 0.375, 0.1314], ["Ge", 0.125, 0.625, 0.1314], ["Ge", 0.375, 0.875, 0.1314], ["Ge", 0.625, 0.125, 0.1314], ["Ge", 0.875, 0.375, 0.1314], ["Ge", 0.625, 0.625, 0.1314], ["Ge", 0.875, 0.875, 0.1314], ["Ge", 0.0034, 0.997, 0.088], ["Ge", 0.2543, 0.2459, 0.0871], ["Ge", 0.9986, 0.4977, 0.0879], ["Ge", 0.2504, 0.7536, 0.0842], ["Ge", 0.4949, 0.9965, 0.0877], ["Ge", 0.7559, 0.2488, 0.0909], ["Ge", 0.4965, 0.5022, 0.0869], ["Ge", 0.7562, 0.7428, 0.0879], ["Ge", 0.1303, 0.3799, 0.0442], ["Ge", 0.3584, 0.1056, 0.0424], ["Ge", 0.129, 0.8885, 0.04], ["Ge", 0.3758, 0.6257, 0.0372], ["Ge", 0.6283, 0.3698, 0.0507], ["Ge", 0.879, 0.1262, 0.0461], ["Ge", 0.6244, 0.8649, 0.0472], ["Ge", 0.8715, 0.6108, 0.0417], ["Ge", 0.0037, 0.254, 0.0028], ["Ge", 0.2406, 0.0089, 0.981], ["Ge", 0.0078, 0.7363, 0.0036], ["Ge", 0.2259, 0.5148, 0.9941], ["Ge", 0.5153, 0.2235, 0.0149], ["Ge", 0.7315, 0.0134, 0.0097], ["Ge", 0.5376, 0.7262, 0.9964], ["Ge", 0.7282, 0.4915, 0.0004], ["O", 0.5291, 0.1192, 0.8216], ["O", 0.0123, 0.8277, 0.8772], ["O", 0.8825, 0.3523, 0.869], ["O", 0.1303, 0.1035, 0.5539], ["Mg", 0.4871, 0.0129, 0.7766], ["O", 0.373, 0.1593, 0.5921], ["O", 0.2324, 0.147, 0.9541], ["O", 0.5328, 0.9104, 0.5872], ["Mg", 0.2267, 0.2343, 0.5761], ["O", 0.7197, 0.1052, 0.6599], ["O", 0.4707, 0.5211, 0.6936], ["O", 0.5086, 0.7926, 0.5032], ["Mg", 0.6719, 0.0847, 0.522], ["Mg", 0.1537, 0.2865, 0.8086], ["O", 0.7603, 0.8872, 0.8782], ["Mg", 0.4338, 0.8706, 0.9194], ["O", 0.6941, 0.3151, 0.8049], ["Mg", 0.9976, 0.7476, 0.7227], ["O", 0.0627, 0.5718, 0.876], ["Mg", 0.7543, 0.7324, 0.8461], ["O", 0.9862, 0.2688, 0.9519], ["O", 0.6242, 0.1606, 0.5722], ["O", 0.5572, 0.4061, 0.5656], ["Mg", 0.4809, 0.7466, 0.8185], ["Mg", 0.6934, 0.8634, 0.7603], ["O", 0.1348, 0.6473, 0.9793], ["O", 0.881, 0.9102, 0.7129], ["Mg", 0.0794, 0.1638, 0.5031], ["O", 0.2466, 0.0431, 0.8669], ["Mg", 0.3351, 0.2829, 0.9386], ["Mg", 0.5795, 0.3756, 0.7669], ["Mg", 0.9426, 0.2788, 0.7253], ["Mg", 0.0823, 0.6169, 0.6238], ["Mg", 0.902, 0.3837, 0.5009], ["O", 0.6776, 0.5878, 0.6454], ["Mg", 0.0854, 0.479, 0.7556], ["O", 0.5895, 0.6692, 0.8521], ["Mg", 0.7328, 0.73, 0.6784], ["Mg", 0.2696, 0.8047, 0.7659], ["O", 0.7803, 0.712, 0.4848], ["O", 0.7548, 0.4152, 0.9553], ["O", 0.8232, 0.7877, 0.7928], ["O", 0.0661, 0.7581, 0.659], ["Mg", 0.6981, 0.5806, 0.5143], ["Mg", 0.132, 0.1476, 0.8991], ["O", 0.9962, 0.3579, 0.7904], ["Mg", 0.4453, 0.4124, 0.5202], ["O", 0.2976, 0.2635, 0.684], ["O", 0.7633, 0.9415, 0.5362], ["O", 0.0296, 0.5159, 0.4819], ["O", 0.9341, 0.7799, 0.958], ["Mg", 0.1801, 0.8907, 0.8808], ["Mg", 0.9589, 0.683, 0.9039], ["O", 0.4448, 0.2714, 0.8913], ["O", 0.4081, 0.6313, 0.5971], ["Mg", 0.3416, 0.117, 0.6502], ["O", 0.3603, 0.9449, 0.7446], ["Mg", 0.6114, 0.0346, 0.6198], ["O", 0.6561, 0.5347, 0.7532], ["O", 0.0469, 0.1307, 0.7114], ["O", 0.9952, 0.0314, 0.4796], ["O", 0.4934, 0.2644, 0.734], ["Mg", 0.7865, 0.4737, 0.895], ["O", 0.2102, 0.7124, 0.4861], ["Mg", 0.1477, 0.4196, 0.5181], ["O", 0.3016, 0.527, 0.8563], ["Mg", 0.0808, 0.1071, 0.6543], ["O", 0.6072, 0.4578, 0.8888], ["O", 0.9296, 0.5432, 0.6211], ["O", 0.8455, 0.156, 0.7543], ["O", 0.7704, 0.9663, 0.9596], ["Mg", 0.6331, 0.2312, 0.854], ["O", 0.6966, 0.2087, 0.9104], ["O", 0.6029, 0.784, 0.7147], ["Mg", 0.4039, 0.8079, 0.6074], ["O", 0.388, 0.6762, 0.774], ["Mg", 0.4211, 0.02, 0.5588], ["O", 0.7471, 0.2304, 0.4912], ["O", 0.9848, 0.0044, 0.6133], ["O", 0.2503, 0.4407, 0.9475], ["Mg", 0.0147, 0.7992, 0.8102], ["O", 0.6173, 0.5935, 0.9826], ["Mg", 0.0675, 0.6735, 0.5201], ["Mg", 0.7953, 0.6435, 0.6052], ["O", 0.2259, 0.1457, 0.7772], ["Mg", 0.9604, 0.4804, 0.8353], ["Mg", 0.9033, 0.4996, 0.6794], ["O", 0.0275, 0.6381, 0.7747], ["O", 0.3599, 0.7811, 0.6663], ["O", 0.0175, 0.3103, 0.5359], ["O", 0.3534, 0.8987, 0.9733], ["Mg", 0.3625, 0.6099, 0.6589], ["Mg", 0.8257, 0.6202, 0.7689], ["Mg", 0.6069, 0.6225, 0.9095], ["Mg", 0.9416, 0.8802, 0.6569], ["O", 0.2965, 0.7708, 0.9009], ["O", 0.0, 0.8249, 0.5438], ["O", 0.1227, 0.5658, 0.5616], ["Mg", 0.4418, 0.4262, 0.8649], ["O", 0.7979, 0.3662, 0.6914], ["Mg", 0.5691, 0.5624, 0.597], ["O", 0.9701, 0.0792, 0.8972], ["Mg", 0.9724, 0.9328, 0.9278], ["Mg", 0.8902, 0.991, 0.8505], ["O", 0.0394, 0.4162, 0.7027], ["O", 0.3876, 0.3803, 0.4585], ["Mg", 0.6573, 0.4748, 0.6897], ["O", 0.6327, 0.0345, 0.7408], ["Mg", 0.5231, 0.6379, 0.735], ["O", 0.1678, 0.2911, 0.8692], ["Mg", 0.7508, 0.8101, 0.9319], ["Mg", 0.2763, 0.5228, 0.585], ["Mg", 0.5987, 0.3338, 0.9312], ["O", 0.6158, 0.1132, 0.9915], ["Mg", 0.6896, 0.147, 0.7825], ["O", 0.5178, 0.0009, 0.8968], ["O", 0.1332, 0.8666, 0.7342], ["Mg", 0.6422, 0.0633, 0.9312], ["O", 0.4874, 0.4455, 0.8089], ["Mg", 0.1622, 0.3641, 0.665], ["Mg", 0.3183, 0.2653, 0.7466], ["O", 0.3405, 0.8892, 0.4599], ["O", 0.1393, 0.9278, 0.9458], ["O", 0.2948, 0.3857, 0.5493], ["Mg", 0.6444, 0.5123, 0.8235], ["Mg", 0.7833, 0.05, 0.7091], ["O", 0.5714, 0.3038, 0.6518], ["Mg", 0.4674, 0.8918, 0.6978], ["O", 0.8424, 0.2773, 0.5951], ["Mg", 0.2064, 0.0404, 0.7256], ["Mg", 0.9327, 0.4191, 0.5813], ["Mg", 0.5082, 0.2662, 0.5968], ["O", 0.5535, 0.517, 0.4851], ["O", 0.8827, 0.8706, 0.4405], ["Mg", 0.9704, 0.0232, 0.7513], ["Mg", 0.4404, 0.3575, 0.6847], ["Mg", 0.2327, 0.7784, 0.9553], ["O", 0.4741, 0.3103, 0.9729], ["Mg", 0.3377, 0.7896, 0.5181], ["O", 0.2224, 0.5179, 0.6424], ["O", 0.8117, 0.8069, 0.6269], ["Mg", 0.1817, 0.0108, 0.8118], ["O", 0.2025, 0.8184, 0.8222], ["Mg", 0.8908, 0.8835, 0.5011], ["Mg", 0.4084, 0.1148, 0.8665], ["O", 0.8825, 0.3721, 0.4423], ["O", 0.4852, 0.0356, 0.6639], ["Mg", 0.3412, 0.5179, 0.7959], ["O", 0.8102, 0.5633, 0.8295], ["O", 0.1065, 0.2533, 0.6216], ["O", 0.5624, 0.7729, 0.9437], ["O", 0.6709, 0.6659, 0.5639], ["Mg", 0.1248, 0.9408, 0.5698], ["Mg", 0.6338, 0.9794, 0.8488], ["O", 0.2943, 0.8844, 0.5649], ["O", 0.8041, 0.4612, 0.5383], ["Mg", 0.1763, 0.4479, 0.89], ["O", 0.785, 0.6501, 0.9087], ["O", 0.2373, 0.4037, 0.7712], ["Mg", 0.8594, 0.2653, 0.814], ["Mg", 0.8724, 0.9016, 0.5817], ["Mg", 0.5736, 0.1518, 0.695], ["Mg", 0.8707, 0.2204, 0.9067], ["Mg", 0.203, 0.8452, 0.6768], ["Mg", 0.711, 0.3175, 0.5558], ["O", 0.7667, 0.1053, 0.8354], ["O", 0.8598, 0.6454, 0.7089], ["O", 0.5693, 0.8813, 0.8042], ["O", 0.0128, 0.98, 0.8068], ["Mg", 0.7495, 0.2662, 0.6454], ["O", 0.2171, 0.0103, 0.6638], ["Mg", 0.2114, 0.6705, 0.8589], ["O", 0.1868, 0.2702, 0.4777], ["Mg", 0.9862, 0.1812, 0.584], ["Mg", 0.6298, 0.823, 0.5477], ["O", 0.5138, 0.032, 0.5007]]}, "definitions": "The barrier for holes is the channel's valence edge less the insulator's, and that for electrons is the insulator's conduction edge less the channel's. By our own rule, the glass's valence edge passes over one filled level for every 20 anions, which in oxides usually puts it 0.2 to 0.7 eV under the highest, and with nitrogen can put it further. Its conduction edge passes over up to as many empty levels that are spread over fewer than ten atoms.", "run_times": ["r²SCAN and HSE06 on the channel's crystal in our DFT code (8 atoms): 44 s on 16 vCPUs (Intel Xeon).", "melt, quench and vibrations of the glass with PET-MAD, 6 runs (132 atoms): 2,167 to 2,276 s each on 4 vCPUs (AMD EPYC).", "r²SCAN relaxation of the glass in our DFT code, 6 runs (132 atoms): 111 to 925 s each on 16 vCPUs (AMD EPYC, Intel Xeon).", "levels of the glass in our DFT code, once with HSE06 and twice with dielectric-dependent PBE0, 6 runs (132 atoms): 323 to 548 s each on 16 vCPUs (AMD EPYC).", "melt and quench of the insulator on the channel with PET-MAD, 10 runs (264 atoms): 1,335 to 1,858 s each on 16 vCPUs (AMD EPYC).", "r²SCAN relaxation of the stack in our DFT code, 10 runs (264 atoms): 199 to 702 s each on 16 vCPUs (AMD EPYC, Intel Xeon)."]}